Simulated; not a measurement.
{"series": "Ions by the loss of Ph from MMe2Ph, in the gas", "what_changes": "the central atom, M", "about": "These values are gathered from the members' own records, and the series may have further members that aren't given here. A pair of members is compared in the methods that have both. The methods disagree on it if two put it in opposite orders, each by more than any stated margin, and it's otherwise too close to tell if one is within that margin. Signs are counted likewise. A percentage is null where the mean size is within the margin. Agreement between methods doesn't show that they're right.", "quantities": [{"quantity": "the threshold at 0 K of dissociative attachment, with the electron on what is lost, in eV", "methods_and_checks": ["A threshold is the least energy that an electron has to bring for the parts at rest, with no barrier or resonance calculated, and a negative one means that the step gives out energy. Single points in PySCF, in a triple-zeta basis with diffuse functions (quadruple zeta for CCSD(T)), on ωB97X-D3(BJ) structures, with a shared spin–orbit shift and, unless the value is vertical, zero-point energy. A member may never have been made. Each ion has the lowest form that any start reached. Other isomers weren't searched for, and may lie lower. Thresholds of attachment aren't checked against measurements."], "members": [{"member": "e⁻ + BMe2Ph → BMe2 + Ph⁻", "ωB97M-V": 3.92, "PBE0-D3(BJ)": 3.9, "r²SCAN-D4": 3.74, "B2GP-PLYP-D3(BJ)": 3.92, "CCSD(T)": 3.89}, {"member": "e⁻ + AlMe2Ph → AlMe2 + Ph⁻", "ωB97M-V": 3.0, "PBE0-D3(BJ)": 2.93, "r²SCAN-D4": 2.86, "B2GP-PLYP-D3(BJ)": 3.0, "CCSD(T)": 2.97}, {"member": "e⁻ + GaMe2Ph → GaMe2 + Ph⁻", "ωB97M-V": 2.62, "PBE0-D3(BJ)": 2.69, "r²SCAN-D4": 2.61, "B2GP-PLYP-D3(BJ)": 2.76, "CCSD(T)": 2.73}, {"member": "e⁻ + InMe2Ph → InMe2 + Ph⁻", "ωB97M-V": 2.1, "PBE0-D3(BJ)": 2.14, "r²SCAN-D4": 2.01, "B2GP-PLYP-D3(BJ)": 2.19, "CCSD(T)": 2.15}, {"member": "e⁻ + SiMe2Ph → SiMe2 + Ph⁻", "ωB97M-V": 1.95, "PBE0-D3(BJ)": 2.4, "r²SCAN-D4": 2.44, "B2GP-PLYP-D3(BJ)": 2.22, "CCSD(T)": 2.08}, {"member": "e⁻ + PMe2Ph → PMe2 + Ph⁻", "ωB97M-V": 2.49, "PBE0-D3(BJ)": 2.55, "r²SCAN-D4": 2.42, "B2GP-PLYP-D3(BJ)": 2.53, "CCSD(T)": 2.5}, {"member": "e⁻ + AsMe2Ph → AsMe2 + Ph⁻", "ωB97M-V": 2.1, "PBE0-D3(BJ)": 2.22, "r²SCAN-D4": 2.1, "B2GP-PLYP-D3(BJ)": 2.21, "CCSD(T)": 2.15}, {"member": "e⁻ + SbMe2Ph → SbMe2 + Ph⁻", "ωB97M-V": 1.84, "PBE0-D3(BJ)": 1.97, "r²SCAN-D4": 1.85, "B2GP-PLYP-D3(BJ)": 1.96, "CCSD(T)": 1.89}], "agreement": {"margin": 0.05, "all methods": {"on_each_member's_sign": {"agree": 8, "disagree": 0}, "on_each_pair's_order": {"agree": 24, "disagree": 2, "too_close_to_tell": 2}}, "PBE0-D3(BJ) against ωB97M-V": {"on_each_member's_sign": {"agree": 8, "disagree": 0}, "on_each_pair's_order": {"agree": 25, "disagree": 2, "too_close_to_tell": 1}, "mean_difference": 0.0975, "mean_absolute_difference_as_percent_of_the_mean_size": 4.8, "mean_absolute_difference_in_changes_between_members_as_percent_of_their_mean_size": 21.3}, "r²SCAN-D4 against ωB97M-V": {"on_each_member's_sign": {"agree": 8, "disagree": 0}, "on_each_pair's_order": {"agree": 24, "disagree": 2, "too_close_to_tell": 2}, "mean_difference": 0.00125, "mean_absolute_difference_as_percent_of_the_mean_size": 4.9, "mean_absolute_difference_in_changes_between_members_as_percent_of_their_mean_size": 26.5}, "B2GP-PLYP-D3(BJ) against ωB97M-V": {"on_each_member's_sign": {"agree": 8, "disagree": 0}, "on_each_pair's_order": {"agree": 25, "disagree": 0, "too_close_to_tell": 3}, "mean_difference": 0.0962, "mean_absolute_difference_as_percent_of_the_mean_size": 3.8, "mean_absolute_difference_in_changes_between_members_as_percent_of_their_mean_size": 13.1}, "CCSD(T) against ωB97M-V": {"on_each_member's_sign": {"agree": 8, "disagree": 0}, "on_each_pair's_order": {"agree": 27, "disagree": 0, "too_close_to_tell": 1}, "mean_difference": 0.0425, "mean_absolute_difference_as_percent_of_the_mean_size": 2.3, "mean_absolute_difference_in_changes_between_members_as_percent_of_their_mean_size": 8.9}}}, {"quantity": "the threshold at 0 K of dissociative ionisation, in eV", "methods_and_checks": ["A threshold is the least energy that an electron has to bring for the parts at rest, with no barrier or resonance calculated, and a negative one means that the step gives out energy. Single points in PySCF, in a triple-zeta basis with diffuse functions (quadruple zeta for CCSD(T)), on ωB97X-D3(BJ) structures, with a shared spin–orbit shift and, unless the value is vertical, zero-point energy. A member may never have been made. Each ion has the lowest form that any start reached. Other isomers weren't searched for, and may lie lower. The check that follows covers only the members that are marked as within it. On 16 measured thresholds of dissociative ionisation (of halomethanes, three hydrides and three carbonyls), ωB97M-V is off by a mean of 0.25 eV (2.1%), which passes the limit of 3% that was set beforehand, as do its trends."], "members": [{"member": "e⁻ + BMe2Ph → BMe2⁺ + Ph + 2 e⁻", "ωB97M-V": 10.91, "PBE0-D3(BJ)": 10.89, "r²SCAN-D4": 10.71, "B2GP-PLYP-D3(BJ)": 10.97, "CCSD(T)": 11.08}, {"member": "e⁻ + AlMe2Ph → AlMe2⁺ + Ph + 2 e⁻", "ωB97M-V": 10.12, "PBE0-D3(BJ)": 10.04, "r²SCAN-D4": 9.97, "B2GP-PLYP-D3(BJ)": 10.16, "CCSD(T)": 10.25}, {"member": "e⁻ + GaMe2Ph → GaMe2⁺ + Ph + 2 e⁻", "ωB97M-V": 9.63, "PBE0-D3(BJ)": 9.52, "r²SCAN-D4": 9.46, "B2GP-PLYP-D3(BJ)": 9.69, "CCSD(T)": 9.8}, {"member": "e⁻ + InMe2Ph → InMe2⁺ + Ph + 2 e⁻", "ωB97M-V": 9.04, "PBE0-D3(BJ)": 8.86, "r²SCAN-D4": 8.76, "B2GP-PLYP-D3(BJ)": 9.04, "CCSD(T)": 9.12}, {"member": "e⁻ + SiMe2Ph → SiMe2⁺ + Ph + 2 e⁻", "ωB97M-V": 10.82, "PBE0-D3(BJ)": 10.88, "r²SCAN-D4": 10.77, "B2GP-PLYP-D3(BJ)": 10.91, "CCSD(T)": 11.04}, {"member": "e⁻ + PMe2Ph → PMe2⁺ + Ph + 2 e⁻", "ωB97M-V": 11.38, "PBE0-D3(BJ)": 11.44, "r²SCAN-D4": 11.31, "B2GP-PLYP-D3(BJ)": 11.51, "CCSD(T)": 11.57}, {"member": "e⁻ + AsMe2Ph → AsMe2⁺ + Ph + 2 e⁻", "ωB97M-V": 10.99, "PBE0-D3(BJ)": 10.99, "r²SCAN-D4": 10.91, "B2GP-PLYP-D3(BJ)": 11.1, "CCSD(T)": 11.13}, {"member": "e⁻ + SbMe2Ph → SbMe2⁺ + Ph + 2 e⁻", "ωB97M-V": 10.44, "PBE0-D3(BJ)": 10.4, "r²SCAN-D4": 10.31, "B2GP-PLYP-D3(BJ)": 10.5, "CCSD(T)": 10.49}], "agreement": {"margin": 0.05, "all methods": {"on_each_member's_sign": {"agree": 8, "disagree": 0}, "on_each_pair's_order": {"agree": 26, "disagree": 1, "too_close_to_tell": 1}}, "PBE0-D3(BJ) against ωB97M-V": {"on_each_member's_sign": {"agree": 8, "disagree": 0}, "on_each_pair's_order": {"agree": 27, "disagree": 0, "too_close_to_tell": 1}, "mean_difference": -0.0388, "mean_absolute_difference_as_percent_of_the_mean_size": 0.7, "mean_absolute_difference_in_changes_between_members_as_percent_of_their_mean_size": 10.8}, "r²SCAN-D4 against ωB97M-V": {"on_each_member's_sign": {"agree": 8, "disagree": 0}, "on_each_pair's_order": {"agree": 27, "disagree": 1}, "mean_difference": -0.141, "mean_absolute_difference_as_percent_of_the_mean_size": 1.4, "mean_absolute_difference_in_changes_between_members_as_percent_of_their_mean_size": 9.8}, "B2GP-PLYP-D3(BJ) against ωB97M-V": {"on_each_member's_sign": {"agree": 8, "disagree": 0}, "on_each_pair's_order": {"agree": 28, "disagree": 0}, "mean_difference": 0.0687, "mean_absolute_difference_as_percent_of_the_mean_size": 0.7, "mean_absolute_difference_in_changes_between_members_as_percent_of_their_mean_size": 5.2}, "CCSD(T) against ωB97M-V": {"on_each_member's_sign": {"agree": 8, "disagree": 0}, "on_each_pair's_order": {"agree": 26, "disagree": 0, "too_close_to_tell": 2}, "mean_difference": 0.144, "mean_absolute_difference_as_percent_of_the_mean_size": 1.4, "mean_absolute_difference_in_changes_between_members_as_percent_of_their_mean_size": 7.3}}}, {"quantity": "the threshold at 0 K of dissociative attachment, with the electron on what remains, in eV", "methods_and_checks": ["A threshold is the least energy that an electron has to bring for the parts at rest, with no barrier or resonance calculated, and a negative one means that the step gives out energy. Single points in PySCF, in a triple-zeta basis with diffuse functions (quadruple zeta for CCSD(T)), on ωB97X-D3(BJ) structures, with a shared spin–orbit shift and, unless the value is vertical, zero-point energy. A member may never have been made. Each ion has the lowest form that any start reached. Other isomers weren't searched for, and may lie lower. Thresholds of attachment aren't checked against measurements."], "members": [{"member": "e⁻ + BMe2Ph → BMe2⁻ + Ph", "ωB97M-V": 4.98, "PBE0-D3(BJ)": 4.93, "r²SCAN-D4": 4.75, "B2GP-PLYP-D3(BJ)": 5.02, "CCSD(T)": 4.84}, {"member": "e⁻ + AlMe2Ph → AlMe2⁻ + Ph", "ωB97M-V": 3.2, "PBE0-D3(BJ)": 3.07, "r²SCAN-D4": 2.99, "B2GP-PLYP-D3(BJ)": 3.25, "CCSD(T)": 3.1}, {"member": "e⁻ + GaMe2Ph → GaMe2⁻ + Ph", "ωB97M-V": 2.77, "PBE0-D3(BJ)": 2.72, "r²SCAN-D4": 2.57, "B2GP-PLYP-D3(BJ)": 2.89, "CCSD(T)": 2.8}, {"member": "e⁻ + InMe2Ph → InMe2⁻ + Ph", "ωB97M-V": 1.99, "PBE0-D3(BJ)": 1.9, "r²SCAN-D4": 1.7, "B2GP-PLYP-D3(BJ)": 2.02, "CCSD(T)": 1.95}, {"member": "e⁻ + SiMe2Ph → SiMe2⁻ + Ph", "ωB97M-V": 2.76, "PBE0-D3(BJ)": 2.77, "r²SCAN-D4": 2.63, "B2GP-PLYP-D3(BJ)": 2.87, "CCSD(T)": 2.75}, {"member": "e⁻ + PMe2Ph → PMe2⁻ + Ph", "ωB97M-V": 3.01, "PBE0-D3(BJ)": 2.99, "r²SCAN-D4": 2.82, "B2GP-PLYP-D3(BJ)": 3.08, "CCSD(T)": 2.99}, {"member": "e⁻ + AsMe2Ph → AsMe2⁻ + Ph", "ωB97M-V": 2.58, "PBE0-D3(BJ)": 2.56, "r²SCAN-D4": 2.38, "B2GP-PLYP-D3(BJ)": 2.67, "CCSD(T)": 2.56}, {"member": "e⁻ + SbMe2Ph → SbMe2⁻ + Ph", "ωB97M-V": 2.13, "PBE0-D3(BJ)": 2.1, "r²SCAN-D4": 1.94, "B2GP-PLYP-D3(BJ)": 2.23, "CCSD(T)": 2.1}], "agreement": {"margin": 0.05, "all methods": {"on_each_member's_sign": {"agree": 8, "disagree": 0}, "on_each_pair's_order": {"agree": 27, "disagree": 0, "too_close_to_tell": 1}}, "PBE0-D3(BJ) against ωB97M-V": {"on_each_member's_sign": {"agree": 8, "disagree": 0}, "on_each_pair's_order": {"agree": 27, "disagree": 0, "too_close_to_tell": 1}, "mean_difference": -0.0475, "mean_absolute_difference_as_percent_of_the_mean_size": 1.7, "mean_absolute_difference_in_changes_between_members_as_percent_of_their_mean_size": 5.2}, "r²SCAN-D4 against ωB97M-V": {"on_each_member's_sign": {"agree": 8, "disagree": 0}, "on_each_pair's_order": {"agree": 27, "disagree": 0, "too_close_to_tell": 1}, "mean_difference": -0.205, "mean_absolute_difference_as_percent_of_the_mean_size": 7.0, "mean_absolute_difference_in_changes_between_members_as_percent_of_their_mean_size": 5.0}, "B2GP-PLYP-D3(BJ) against ωB97M-V": {"on_each_member's_sign": {"agree": 8, "disagree": 0}, "on_each_pair's_order": {"agree": 27, "disagree": 0, "too_close_to_tell": 1}, "mean_difference": 0.0762, "mean_absolute_difference_as_percent_of_the_mean_size": 2.6, "mean_absolute_difference_in_changes_between_members_as_percent_of_their_mean_size": 4.2}, "CCSD(T) against ωB97M-V": {"on_each_member's_sign": {"agree": 8, "disagree": 0}, "on_each_pair's_order": {"agree": 27, "disagree": 0, "too_close_to_tell": 1}, "mean_difference": -0.0413, "mean_absolute_difference_as_percent_of_the_mean_size": 1.7, "mean_absolute_difference_in_changes_between_members_as_percent_of_their_mean_size": 6.2}}}]}